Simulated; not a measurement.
{"material": "amorphous HfO₂ on InAs", "family": "amorphous insulators on silicon, germanium and other cubic channels", "design": {"channel": "InAs", "host": "Hf", "guest": null, "share": 0.1, "nitrogen": 0}, "what": "one periodic stack of amorphous HfO₂ and InAs(001), with two interfaces", "formula": "Hf50In48As40O112", "method": "A stack is periodic, with two abrupt interfaces on InAs(001), and has no native oxide, interlayer, hydrogen or fixed charge. Both of the channel's faces end in In. The insulator has just enough extra anions to take the electrons of the faces' cut bonds. The insulator was melted and quenched between the faces by the learned potential PET-MAD, with every mass set to 25 u, under restraints that keep the channel whole, its back bonds free of anions, the anions apart and the film unpolarised. Then r²SCAN relaxed it for up to about eight steps at one k-point, with the channel's inner planes held, and lined up the two sides by the potentials at their atoms. The insulator's edges are medians over 6 cells of the glass alone, which PET-MAD quenched and r²SCAN relaxed. They are from PBE0 with 1/ε∞ of exact exchange, in one snapshot of PET-MAD's zero-point and 300 K vibrations. The channel's edges are HSE06's at r²SCAN's lattice, with the valence edge raised as spin–orbit coupling raises r²SCAN's. The code is our DFT code, but for the channel's lattice and spin–orbit shift and the glass's ε∞, which are VASP's.", "check_against_measurements": {"summary": "This method failed its check, against internal photoemission from one group on 12 channels and photoemission from seven groups on silicon. Between channels, a change in the insulator's conduction edge over the channel's valence edge was 0.68 eV off (root mean square), where 0.5 was allowed and predicting no change gives 0.70. A change of insulator was 0.69 eV off for electrons, against 0.64, and 0.87 for holes, against 0.92. Without silica, both were about twice as far off as predicting no change. Against internal photoemission, the conduction edges of insulators other than silica lay 0.5 eV too low on silicon, on average, and 0.5 eV too high on germanium. Barriers for holes were 0.7 eV too high on average, and Al₂O₃'s and HfO₂'s on silicon 0.9 to 2.3 eV too high. Nine of the alloy channels weren't compared, SiGe among them. The channel's gap, which the barrier for electrons subtracts, is unchecked, as are the density, the permittivity and the bonds.", "properties": {}}, "caveats": ["The potential feels no long-range field, and it sets where the ions near the interface end up, and so the interface's dipole. Melting eight pairs again in r²SCAN moved their mean barriers by up to 0.7 eV, and the standard errors leave that out.", "A stack has a gap if r²SCAN gives it over 0.3 eV at its one k-point. The others are averaged in, and the mean is unsound if they are the majority.", "By our own rule, a cell is partly crystallised if its cations' strongest Bragg peak is over half a perfect crystal's. Glassy ones have 0.15 to 0.4 of it, and some lie between.", "The hybrid's gaps of these glasses can miss those of real films by about 2 eV either way. Silica's is 9.9 eV against a measured 8.9 (Afanas'ev and Stesmans, 2000)."], "this_stack": {"electron_barrier_ev": 3.187, "hole_barrier_ev": 2.808, "r2scan_gap_at_one_k_point_ev": 1.2}, "mean_of_all_stacks": {"electron_barrier_ev": 3.348, "hole_barrier_ev": 2.649, "percent_with_a_gap": 100.0}, "partly_crystallised": false, "strongest_bragg_peak_of_the_cations": 0.172, "mean_atom_of_the_channel_faces": {"bonds_to_insulator_anions": 2.5, "bonds_to_insulator_cations": 0.062, "bonds_along_the_face": 0.0, "share_with_under_four_bonds": 0.0}, "largest_force_left_ev_angstrom": 0.131, "quench_ps": 13.8, "structure_from_learned_potential": {"lattice_angstrom": [[12.219, 0.0, 0.0], [0.0, 12.219, 0.0], [0.0, 0.0, 32.421]], "sites_fractional": [["In", 0.0075, 0.0326, 0.4566], ["In", 0.2455, 0.2522, 0.4776], ["In", 0.9977, 0.5142, 0.4589], ["In", 0.2357, 0.7544, 0.4672], ["In", 0.4852, 0.978, 0.483], ["In", 0.7947, 0.3086, 0.4779], ["In", 0.4428, 0.4895, 0.4826], ["In", 0.7881, 0.7668, 0.4685], ["As", 0.1269, 0.3724, 0.424], ["As", 0.3846, 0.1285, 0.4334], ["As", 0.1236, 0.8848, 0.4196], ["As", 0.3694, 0.6261, 0.4261], ["As", 0.6177, 0.3871, 0.433], ["As", 0.8594, 0.1499, 0.4215], ["As", 0.6331, 0.8856, 0.4317], ["As", 0.8758, 0.6369, 0.4136], ["In", 0.0021, 0.2539, 0.3753], ["In", 0.2616, 0.0112, 0.3783], ["In", 0.0073, 0.7573, 0.3724], ["In", 0.2492, 0.499, 0.3767], ["In", 0.5085, 0.2529, 0.3814], ["In", 0.7476, 0.0044, 0.3777], ["In", 0.5079, 0.7546, 0.3806], ["In", 0.741, 0.4969, 0.3777], ["As", 0.125, 0.125, 0.3298], ["As", 0.375, 0.375, 0.3298], ["As", 0.125, 0.625, 0.3298], ["As", 0.375, 0.875, 0.3298], ["As", 0.625, 0.125, 0.3298], ["As", 0.875, 0.375, 0.3298], ["As", 0.625, 0.625, 0.3298], ["As", 0.875, 0.875, 0.3298], ["In", 0.0, 0.0, 0.2827], ["In", 0.25, 0.25, 0.2827], ["In", 0.0, 0.5, 0.2827], ["In", 0.25, 0.75, 0.2827], ["In", 0.5, 0.0, 0.2827], ["In", 0.75, 0.25, 0.2827], ["In", 0.5, 0.5, 0.2827], ["In", 0.75, 0.75, 0.2827], ["As", 0.125, 0.375, 0.2355], ["As", 0.375, 0.125, 0.2355], ["As", 0.125, 0.875, 0.2355], ["As", 0.375, 0.625, 0.2355], ["As", 0.625, 0.375, 0.2355], ["As", 0.875, 0.125, 0.2355], ["As", 0.625, 0.875, 0.2355], ["As", 0.875, 0.625, 0.2355], ["In", 0.0, 0.25, 0.1884], ["In", 0.25, 0.0, 0.1884], ["In", 0.0, 0.75, 0.1884], ["In", 0.25, 0.5, 0.1884], ["In", 0.5, 0.25, 0.1884], ["In", 0.75, 0.0, 0.1884], ["In", 0.5, 0.75, 0.1884], ["In", 0.75, 0.5, 0.1884], ["As", 0.125, 0.125, 0.1413], ["As", 0.375, 0.375, 0.1413], ["As", 0.125, 0.625, 0.1413], ["As", 0.375, 0.875, 0.1413], ["As", 0.625, 0.125, 0.1413], ["As", 0.875, 0.375, 0.1413], ["As", 0.625, 0.625, 0.1413], ["As", 0.875, 0.875, 0.1413], ["In", 0.0087, 0.9995, 0.0912], ["In", 0.257, 0.2376, 0.0939], ["In", 0.9945, 0.5034, 0.098], ["In", 0.249, 0.7548, 0.0957], ["In", 0.5028, 0.0001, 0.0914], ["In", 0.763, 0.2362, 0.0925], ["In", 0.5075, 0.4953, 0.0963], ["In", 0.7462, 0.7542, 0.0948], ["As", 0.1315, 0.3842, 0.0566], ["As", 0.3672, 0.1079, 0.0393], ["As", 0.1469, 0.8824, 0.0423], ["As", 0.3985, 0.6452, 0.0568], ["As", 0.6345, 0.3694, 0.0486], ["As", 0.8999, 0.1319, 0.0395], ["As", 0.6445, 0.8867, 0.0432], ["As", 0.8817, 0.6316, 0.0501], ["In", 0.0167, 0.2959, 0.9991], ["In", 0.2753, 0.9622, 0.9755], ["In", 0.0373, 0.7291, 0.0049], ["In", 0.2676, 0.5158, 0.0206], ["In", 0.4754, 0.2743, 0.0095], ["In", 0.8163, 0.964, 0.9961], ["In", 0.5104, 0.7621, 0.0005], ["In", 0.7349, 0.5255, 0.0078], ["O", 0.5207, 0.0522, 0.6275], ["O", 0.5812, 0.4517, 0.6142], ["O", 0.144, 0.1906, 0.6886], ["O", 0.5693, 0.1368, 0.8017], ["O", 0.9137, 0.7137, 0.647], ["O", 0.1672, 0.8104, 0.7822], ["O", 0.5574, 0.4822, 0.7897], ["Hf", 0.5859, 0.9128, 0.7142], ["O", 0.3209, 0.1313, 0.8082], ["O", 0.7403, 0.0175, 0.8262], ["O", 0.5589, 0.4696, 0.6905], ["Hf", 0.2949, 0.0338, 0.8729], ["O", 0.4307, 0.9656, 0.8468], ["O", 0.2965, 0.7842, 0.7008], ["O", 0.4261, 0.6106, 0.6436], ["O", 0.4648, 0.2569, 0.9434], ["O", 0.3616, 0.3393, 0.7767], ["O", 0.8162, 0.0683, 0.5916], ["Hf", 0.8333, 0.9168, 0.7803], ["O", 0.8601, 0.809, 0.7335], ["O", 0.0626, 0.1559, 0.7778], ["Hf", 0.0203, 0.127, 0.7174], ["O", 0.0766, 0.4413, 0.5595], ["O", 0.4761, 0.988, 0.756], ["O", 0.6295, 0.8761, 0.6569], ["O", 0.407, 0.5997, 0.9382], ["O", 0.8446, 0.8888, 0.8922], ["Hf", 0.0118, 0.2516, 0.825], ["O", 0.6244, 0.6417, 0.8716], ["O", 0.817, 0.3956, 0.616], ["Hf", 0.0925, 0.1597, 0.9113], ["O", 0.031, 0.7402, 0.8521], ["O", 0.8648, 0.4712, 0.5004], ["O", 0.7429, 0.5291, 0.9426], ["O", 0.7201, 0.3601, 0.538], ["O", 0.6537, 0.2202, 0.608], ["O", 0.5651, 0.4493, 0.8995], ["O", 0.5727, 0.769, 0.9345], ["O", 0.99, 0.8329, 0.5877], ["Hf", 0.076, 0.7568, 0.6325], ["Hf", 0.2371, 0.4671, 0.765], ["Hf", 0.921, 0.4048, 0.561], ["Hf", 0.7154, 0.5423, 0.5282], ["O", 0.2864, 0.1159, 0.6247], ["O", 0.867, 0.0529, 0.746], ["O", 0.109, 0.988, 0.7383], ["O", 0.3659, 0.8137, 0.964], ["Hf", 0.4389, 0.149, 0.7601], ["O", 0.6662, 0.8978, 0.767], ["Hf", 0.462, 0.8574, 0.8998], ["Hf", 0.2675, 0.6888, 0.9351], ["Hf", 0.9048, 0.674, 0.7087], ["O", 0.3811, 0.4756, 0.5838], ["O", 0.5492, 0.4918, 0.5339], ["Hf", 0.4867, 0.6139, 0.5805], ["Hf", 0.1865, 0.9874, 0.6121], ["O", 0.195, 0.244, 0.5478], ["O", 0.3518, 0.3794, 0.6971], ["O", 0.9402, 0.404, 0.9613], ["O", 0.9618, 0.3918, 0.8018], ["O", 0.9808, 0.647, 0.9507], ["O", 0.2863, 0.1945, 0.8908], ["O", 0.3767, 0.6633, 0.5413], ["O", 0.3096, 0.3993, 0.5066], ["O", 0.3096, 0.9889, 0.5659], ["O", 0.5908, 0.6075, 0.9927], ["O", 0.9511, 0.6034, 0.7647], ["Hf", 0.5737, 0.9753, 0.8127], ["O", 0.6894, 0.3396, 0.8519], ["O", 0.1573, 0.2578, 0.9575], ["O", 0.1797, 0.3627, 0.8123], ["O", 0.9598, 0.2568, 0.5905], ["O", 0.6498, 0.0762, 0.703], ["Hf", 0.2331, 0.3965, 0.5651], ["Hf", 0.9548, 0.4288, 0.7434], ["O", 0.0566, 0.0413, 0.5826], ["Hf", 0.9005, 0.526, 0.9254], ["O", 0.7216, 0.6206, 0.6506], ["O", 0.391, 0.9917, 0.9225], ["O", 0.9357, 0.2817, 0.5155], ["O", 0.1173, 0.1374, 0.486], ["O", 0.5412, 0.2619, 0.7305], ["O", 0.0863, 0.6334, 0.4887], ["O", 0.9453, 0.1098, 0.9234], ["O", 0.1845, 0.0306, 0.9272], ["O", 0.3668, 0.5578, 0.7416], ["O", 0.9323, 0.8528, 0.9712], ["O", 0.67, 0.1536, 0.8857], ["Hf", 0.5675, 0.5948, 0.931], ["O", 0.7494, 0.8552, 0.5822], ["Hf", 0.7803, 0.1799, 0.721], ["Hf", 0.6402, 0.4941, 0.8404], ["Hf", 0.2851, 0.2373, 0.6678], ["O", 0.9338, 0.2737, 0.7263], ["O", 0.201, 0.9179, 0.8467], ["Hf", 0.894, 0.9491, 0.5631], ["O", 0.0712, 0.3116, 0.8791], ["O", 0.7354, 0.0279, 0.9476], ["O", 0.1899, 0.575, 0.8094], ["O", 0.9384, 0.0423, 0.5162], ["O", 0.8994, 0.808, 0.5165], ["O", 0.751, 0.2645, 0.7704], ["Hf", 0.3139, 0.2798, 0.8356], ["Hf", 0.4879, 0.414, 0.7418], ["O", 0.1143, 0.911, 0.6623], ["O", 0.9679, 0.9417, 0.8129], ["O", 0.3466, 0.387, 0.9895], ["O", 0.8773, 0.1798, 0.846], ["Hf", 0.156, 0.8353, 0.7214], ["O", 0.1745, 0.8006, 0.5264], ["Hf", 0.9147, 0.6302, 0.8253], ["O", 0.5258, 0.0029, 0.5479], ["O", 0.3995, 0.1431, 0.6993], ["Hf", 0.571, 0.2838, 0.8958], ["O", 0.1944, 0.6108, 0.8867], ["O", 0.2799, 0.4042, 0.8863], ["Hf", 0.1086, 0.9969, 0.8023], ["O", 0.8527, 0.6746, 0.8909], ["O", 0.4669, 0.2849, 0.8524], ["Hf", 0.0388, 0.7166, 0.538], ["O", 0.0684, 0.7105, 0.6975], ["O", 0.8917, 0.1381, 0.6716], ["Hf", 0.5647, 0.1861, 0.6668], ["Hf", 0.8093, 0.0529, 0.8965], ["Hf", 0.8248, 0.2098, 0.6219], ["O", 0.4813, 0.7987, 0.5892], ["O", 0.7137, 0.281, 0.6765], ["Hf", 0.4208, 0.1065, 0.5819], ["Hf", 0.5961, 0.9121, 0.5994], ["Hf", 0.1405, 0.473, 0.8603], ["O", 0.1176, 0.1128, 0.8511], ["O", 0.1861, 0.632, 0.9848], ["O", 0.0935, 0.6468, 0.5894], ["O", 0.2565, 0.3594, 0.6259], ["O", 0.9839, 0.5199, 0.8699], ["O", 0.6024, 0.8732, 0.8626], ["Hf", 0.5825, 0.3308, 0.5709], ["O", 0.844, 0.5059, 0.7035], ["O", 0.6509, 0.6483, 0.5719], ["Hf", 0.4104, 0.6747, 0.7008], ["O", 0.1377, 0.7992, 0.9238], ["O", 0.1106, 0.4501, 0.7301], ["O", 0.8574, 0.5879, 0.5657], ["Hf", 0.7891, 0.699, 0.6043], ["O", 0.453, 0.2712, 0.6324], ["Hf", 0.3297, 0.8196, 0.5545], ["Hf", 0.716, 0.462, 0.6602], ["Hf", 0.9757, 0.7874, 0.9147], ["O", 0.5271, 0.7623, 0.7203], ["Hf", 0.7316, 0.7737, 0.8705], ["Hf", 0.7234, 0.1967, 0.8235], ["Hf", 0.1905, 0.7468, 0.8421], ["Hf", 0.4204, 0.4364, 0.6429], ["O", 0.3389, 0.7676, 0.8786], ["O", 0.6874, 0.6385, 0.4846], ["O", 0.8089, 0.7674, 0.8173], ["O", 0.225, 0.8248, 0.6057], ["O", 0.7846, 0.5392, 0.8242], ["O", 0.4654, 0.2352, 0.5486], ["Hf", 0.3043, 0.3145, 0.9363], ["O", 0.3684, 0.8596, 0.4951], ["Hf", 0.0412, 0.1705, 0.5411]]}, "structure_after_r2scan": {"lattice_angstrom": [[12.219, 0.0, 0.0], [0.0, 12.219, 0.0], [0.0, 0.0, 32.421]], "sites_fractional": [["In", 0.9937, 0.0213, 0.4574], ["In", 0.2268, 0.2436, 0.481], ["In", 0.9748, 0.4948, 0.4591], ["In", 0.2477, 0.772, 0.4601], ["In", 0.4805, 0.9804, 0.483], ["In", 0.7759, 0.2953, 0.4744], ["In", 0.3829, 0.5166, 0.4962], ["In", 0.7797, 0.759, 0.4666], ["As", 0.1169, 0.3641, 0.4245], ["As", 0.3769, 0.1309, 0.4349], ["As", 0.1165, 0.8869, 0.4167], ["As", 0.3648, 0.6186, 0.4258], ["As", 0.6145, 0.3887, 0.4313], ["As", 0.8531, 0.1407, 0.4201], ["As", 0.6276, 0.885, 0.4315], ["As", 0.8694, 0.6302, 0.4126], ["In", 0.9961, 0.247, 0.3751], ["In", 0.2612, 0.0138, 0.3782], ["In", 0.0022, 0.7506, 0.3725], ["In", 0.2408, 0.4921, 0.3775], ["In", 0.5072, 0.2534, 0.3818], ["In", 0.7436, 0.9987, 0.3765], ["In", 0.5072, 0.7516, 0.3811], ["In", 0.7369, 0.4897, 0.3768], ["As", 0.125, 0.125, 0.3298], ["As", 0.375, 0.375, 0.3298], ["As", 0.125, 0.625, 0.3298], ["As", 0.375, 0.875, 0.3298], ["As", 0.625, 0.125, 0.3298], ["As", 0.875, 0.375, 0.3298], ["As", 0.625, 0.625, 0.3298], ["As", 0.875, 0.875, 0.3298], ["In", 0.0, 0.0, 0.2827], ["In", 0.25, 0.25, 0.2827], ["In", 0.0, 0.5, 0.2827], ["In", 0.25, 0.75, 0.2827], ["In", 0.5, 0.0, 0.2827], ["In", 0.75, 0.25, 0.2827], ["In", 0.5, 0.5, 0.2827], ["In", 0.75, 0.75, 0.2827], ["As", 0.125, 0.375, 0.2355], ["As", 0.375, 0.125, 0.2355], ["As", 0.125, 0.875, 0.2355], ["As", 0.375, 0.625, 0.2355], ["As", 0.625, 0.375, 0.2355], ["As", 0.875, 0.125, 0.2355], ["As", 0.625, 0.875, 0.2355], ["As", 0.875, 0.625, 0.2355], ["In", 0.0, 0.25, 0.1884], ["In", 0.25, 0.0, 0.1884], ["In", 0.0, 0.75, 0.1884], ["In", 0.25, 0.5, 0.1884], ["In", 0.5, 0.25, 0.1884], ["In", 0.75, 0.0, 0.1884], ["In", 0.5, 0.75, 0.1884], ["In", 0.75, 0.5, 0.1884], ["As", 0.125, 0.125, 0.1413], ["As", 0.375, 0.375, 0.1413], ["As", 0.125, 0.625, 0.1413], ["As", 0.375, 0.875, 0.1413], ["As", 0.625, 0.125, 0.1413], ["As", 0.875, 0.375, 0.1413], ["As", 0.625, 0.625, 0.1413], ["As", 0.875, 0.875, 0.1413], ["In", 0.0078, 0.9997, 0.0905], ["In", 0.2603, 0.2355, 0.0948], ["In", 0.9931, 0.5042, 0.0971], ["In", 0.252, 0.7515, 0.0948], ["In", 0.5, 0.0031, 0.0909], ["In", 0.7603, 0.2369, 0.0922], ["In", 0.5078, 0.494, 0.0958], ["In", 0.7471, 0.7522, 0.0936], ["As", 0.1249, 0.3742, 0.0576], ["As", 0.3559, 0.1017, 0.0414], ["As", 0.1437, 0.8739, 0.0405], ["As", 0.3944, 0.6373, 0.0543], ["As", 0.626, 0.3625, 0.0466], ["As", 0.893, 0.1257, 0.0387], ["As", 0.637, 0.8806, 0.042], ["As", 0.8793, 0.628, 0.0474], ["In", 0.0119, 0.2863, 0.9991], ["In", 0.2334, 0.9096, 0.9643], ["In", 0.04, 0.7171, 0.0004], ["In", 0.262, 0.5016, 0.0215], ["In", 0.4621, 0.264, 0.0092], ["In", 0.8102, 0.9541, 0.9957], ["In", 0.5055, 0.7539, 0.9969], ["In", 0.7273, 0.5204, 0.008], ["O", 0.4977, 0.0341, 0.6287], ["O", 0.5478, 0.4372, 0.612], ["O", 0.1172, 0.1668, 0.6863], ["O", 0.549, 0.1165, 0.8004], ["O", 0.8933, 0.6854, 0.6449], ["O", 0.1448, 0.7857, 0.7786], ["O", 0.5451, 0.462, 0.788], ["Hf", 0.5633, 0.8966, 0.7113], ["O", 0.3017, 0.1124, 0.8087], ["O", 0.7163, 0.9921, 0.8255], ["O", 0.5352, 0.446, 0.689], ["Hf", 0.2732, 0.0155, 0.8696], ["O", 0.417, 0.9522, 0.8471], ["O", 0.2791, 0.7685, 0.7], ["O", 0.4056, 0.5949, 0.6455], ["O", 0.4497, 0.2382, 0.9428], ["O", 0.3473, 0.3141, 0.7763], ["O", 0.7774, 0.0407, 0.5912], ["Hf", 0.8123, 0.8941, 0.7797], ["O", 0.8497, 0.7886, 0.7332], ["O", 0.0411, 0.1338, 0.7752], ["Hf", 0.9936, 0.1045, 0.7155], ["O", 0.0377, 0.4231, 0.5654], ["O", 0.4542, 0.9694, 0.7545], ["O", 0.6174, 0.8601, 0.655], ["O", 0.401, 0.5733, 0.9326], ["O", 0.8262, 0.872, 0.8926], ["Hf", 0.9914, 0.2273, 0.823], ["O", 0.6182, 0.6144, 0.8702], ["O", 0.7846, 0.3736, 0.6152], ["Hf", 0.0744, 0.1458, 0.9095], ["O", 0.0196, 0.7265, 0.8526], ["O", 0.8361, 0.4572, 0.4976], ["O", 0.7344, 0.5126, 0.9429], ["O", 0.697, 0.3413, 0.536], ["O", 0.6209, 0.2051, 0.6061], ["O", 0.5626, 0.4257, 0.9001], ["O", 0.5727, 0.7547, 0.9271], ["O", 0.9696, 0.8159, 0.587], ["Hf", 0.0537, 0.7361, 0.6299], ["Hf", 0.2181, 0.4399, 0.7609], ["Hf", 0.8835, 0.3879, 0.56], ["Hf", 0.6867, 0.5292, 0.5234], ["O", 0.2636, 0.0989, 0.6242], ["O", 0.8418, 0.0321, 0.7449], ["O", 0.0832, 0.9654, 0.7361], ["O", 0.3622, 0.7825, 0.9574], ["Hf", 0.4177, 0.133, 0.7602], ["O", 0.6487, 0.8812, 0.762], ["Hf", 0.4425, 0.8337, 0.8949], ["Hf", 0.2613, 0.6562, 0.9311], ["Hf", 0.889, 0.6526, 0.7079], ["O", 0.3475, 0.4698, 0.5851], ["O", 0.5215, 0.4765, 0.532], ["Hf", 0.4701, 0.6001, 0.5843], ["Hf", 0.165, 0.9711, 0.6099], ["O", 0.1666, 0.2358, 0.5496], ["O", 0.3208, 0.3652, 0.6989], ["O", 0.9383, 0.3905, 0.9587], ["O", 0.9459, 0.3681, 0.8003], ["O", 0.9691, 0.6335, 0.9487], ["O", 0.2693, 0.175, 0.8903], ["O", 0.3667, 0.6499, 0.5399], ["O", 0.2677, 0.3989, 0.5103], ["O", 0.2923, 0.9777, 0.5642], ["O", 0.5842, 0.6018, 0.99], ["O", 0.931, 0.583, 0.764], ["Hf", 0.5529, 0.9517, 0.809], ["O", 0.6726, 0.3144, 0.8496], ["O", 0.1435, 0.2395, 0.9563], ["O", 0.1635, 0.3417, 0.8094], ["O", 0.92, 0.2323, 0.5875], ["O", 0.6241, 0.0596, 0.7017], ["Hf", 0.1952, 0.3888, 0.5687], ["Hf", 0.9313, 0.4074, 0.7427], ["O", 0.0326, 0.0245, 0.5813], ["Hf", 0.8901, 0.5106, 0.924], ["O", 0.692, 0.5993, 0.6476], ["O", 0.3597, 0.9615, 0.9197], ["O", 0.9171, 0.2714, 0.5123], ["O", 0.1028, 0.1235, 0.4875], ["O", 0.5193, 0.2435, 0.7293], ["O", 0.0571, 0.6019, 0.4943], ["O", 0.9274, 0.0978, 0.9226], ["O", 0.1572, 0.0102, 0.9212], ["O", 0.3495, 0.5389, 0.743], ["O", 0.9231, 0.842, 0.9697], ["O", 0.6527, 0.1313, 0.8846], ["Hf", 0.5628, 0.5734, 0.9288], ["O", 0.7315, 0.831, 0.5788], ["Hf", 0.7562, 0.1598, 0.7195], ["Hf", 0.6299, 0.4697, 0.8385], ["Hf", 0.2584, 0.2183, 0.668], ["O", 0.9101, 0.2528, 0.7245], ["O", 0.1854, 0.8956, 0.8423], ["Hf", 0.8734, 0.9319, 0.5618], ["O", 0.0521, 0.2931, 0.876], ["O", 0.7222, 0.013, 0.948], ["O", 0.1721, 0.5532, 0.8057], ["O", 0.9137, 0.0324, 0.5157], ["O", 0.8931, 0.8016, 0.5137], ["O", 0.7308, 0.2441, 0.7694], ["Hf", 0.296, 0.2622, 0.8358], ["Hf", 0.468, 0.3963, 0.7416], ["O", 0.0966, 0.8887, 0.6592], ["O", 0.9472, 0.9232, 0.8121], ["O", 0.3337, 0.3741, 0.9873], ["O", 0.8575, 0.1551, 0.844], ["Hf", 0.135, 0.8156, 0.7184], ["O", 0.1746, 0.7855, 0.5192], ["Hf", 0.8931, 0.6186, 0.8246], ["O", 0.5115, 0.9945, 0.5485], ["O", 0.3716, 0.1271, 0.7002], ["Hf", 0.556, 0.2625, 0.8952], ["O", 0.1751, 0.5918, 0.8838], ["O", 0.2577, 0.3847, 0.8852], ["Hf", 0.0871, 0.9764, 0.7999], ["O", 0.8379, 0.6603, 0.89], ["O", 0.4486, 0.2711, 0.8527], ["Hf", 0.0359, 0.7118, 0.5345], ["O", 0.0502, 0.6888, 0.6951], ["O", 0.8645, 0.1172, 0.6696], ["Hf", 0.5378, 0.1707, 0.6668], ["Hf", 0.7931, 0.0369, 0.8962], ["Hf", 0.7909, 0.1859, 0.6203], ["O", 0.4664, 0.7865, 0.589], ["O", 0.6881, 0.2603, 0.675], ["Hf", 0.4015, 0.0944, 0.5827], ["Hf", 0.5855, 0.9016, 0.5982], ["Hf", 0.1207, 0.4533, 0.8566], ["O", 0.0984, 0.0941, 0.8486], ["O", 0.1801, 0.6053, 0.9814], ["O", 0.0835, 0.6334, 0.5857], ["O", 0.2287, 0.3452, 0.6277], ["O", 0.9671, 0.5047, 0.8675], ["O", 0.5729, 0.8298, 0.8513], ["Hf", 0.5578, 0.3188, 0.5677], ["O", 0.8196, 0.4867, 0.7022], ["O", 0.6264, 0.6309, 0.5696], ["Hf", 0.3905, 0.6569, 0.7022], ["O", 0.1288, 0.7827, 0.9333], ["O", 0.0865, 0.4276, 0.7283], ["O", 0.8228, 0.5596, 0.5651], ["Hf", 0.7663, 0.6756, 0.6028], ["O", 0.4219, 0.2534, 0.6333], ["Hf", 0.3208, 0.812, 0.5533], ["Hf", 0.6917, 0.4428, 0.6602], ["Hf", 0.9604, 0.7733, 0.9138], ["O", 0.5092, 0.7447, 0.7189], ["Hf", 0.7078, 0.7584, 0.8738], ["Hf", 0.703, 0.1721, 0.8215], ["Hf", 0.1755, 0.7222, 0.8365], ["Hf", 0.3894, 0.419, 0.6423], ["O", 0.3204, 0.7432, 0.8737], ["O", 0.6717, 0.6396, 0.484], ["O", 0.7871, 0.7507, 0.8183], ["O", 0.2058, 0.8111, 0.6003], ["O", 0.7733, 0.5152, 0.8219], ["O", 0.4379, 0.2228, 0.5476], ["Hf", 0.2898, 0.2962, 0.9355], ["O", 0.3701, 0.8556, 0.4946], ["Hf", 0.0158, 0.159, 0.5408]]}, "definitions": "The barrier for holes is the channel's valence edge less the insulator's, and that for electrons is the insulator's conduction edge less the channel's. By our own rule, the glass's valence edge passes over one filled level for every 20 anions, which in oxides usually puts it 0.2 to 0.7 eV under the highest, and with nitrogen can put it further. Its conduction edge passes over up to as many empty levels that are spread over fewer than ten atoms.", "run_times": ["r²SCAN and HSE06 on the channel's crystal in our DFT code (8 atoms): 52 s on 16 vCPUs (AMD EPYC).", "melt, quench and vibrations of the glass with PET-MAD, 6 runs (99 atoms): 858 to 1,550 s each on 4 vCPUs (AMD EPYC, Intel Xeon).", "r²SCAN relaxation of the glass in our DFT code, 6 runs (99 atoms): 121 to 575 s each on 16 vCPUs (AMD EPYC, Intel Xeon).", "levels of the glass in our DFT code, once with HSE06 and twice with dielectric-dependent PBE0, 6 runs (99 atoms): 457 to 883 s each on 16 vCPUs (AMD EPYC, Intel Xeon).", "melt and quench of the insulator on the channel with PET-MAD, 10 runs (250 atoms): 777 to 1,558 s each on 16 vCPUs (AMD EPYC, Intel Xeon).", "r²SCAN relaxation of the stack in our DFT code, 10 runs (250 atoms): 407 to 1,021 s each on 16 vCPUs (AMD EPYC, Intel Xeon)."]}